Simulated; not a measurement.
{"formula": "BaSr3I8", "space_group": "R-3m", "property": "relaxed structure and formation energy", "method": {"name": "r²SCAN+rVV10", "program": "our DFT code", "known_error": "On layered crystals in our tests, it missed measured formation enthalpies by 0.08 eV per atom and volumes by 1.9% on average. Its competing phases and elements may have used any of our builds. Put on one zero, their energies agreed within 0.13 meV per atom in nine of ten, but about one magnetic run in fifty ended in another state."}, "notes": ["The values with spin–orbit coupling rest on a further run, with no atom moved. All the others leave it out. In our tests on six compounds, our DFT code and VASP differed by 0.01 eV per atom on average in the coupling's effect on the formation energy.", "The hull is built from a list of measured and predicted phases of these elements, in the same method. Most of those were relaxed by a learned potential and then loosely by DFT, which in a few left the potential's cell as it was.", "A label such as I1 counts that element's sites, in the structure's order.", "The formation energy is relative to bcc Ba, fcc Sr (ferromagnetic in r²SCAN+rVV10, unlike the real metal; the moments lower that metal by about 8 meV per Sr atom) and solid I₂.", "The gap of a halide in r²SCAN+rVV10 is typically 25 to 35% too narrow, by our tests.", "With spin–orbit coupling a gap in r²SCAN+rVV10 is usually too narrow, so it needn't be nearer the real one than the gap without."], "structure": {"cell": {"a": 9.732, "c": 20.56}, "sites": [["Ba", "3a", 0, 0, 0], ["Sr", "9e", 0.5, 0, 0], ["I", "6c", 0, 0, 0.2473], ["I", "18h", 0.1599, 0.8401, 0.5799]], "relaxed_in": "r²SCAN+rVV10", "before_relaxation": {"source": "a calculated one from the Alexandria database", "space_group": "C2/m", "cell": {"a": 15.955, "b": 9.885, "c": 9.497, "beta": 122.19}, "sites": [["Ba", "2a", 0, 0, 0], ["Sr", "2b", 0, 0.5, 0], ["Sr", "4f", 0.25, 0.25, 0.5], ["I", "4i", 0.2534, 0, 0.7411], ["I", "4i", 0.255, 0, 0.2713], ["I", "8j", 0.0054, 0.2603, 0.2494]]}}, "values": {"formation_energy_eV_per_atom": -1.943, "energy_above_hull_meV_per_atom": 40, "cohesive_energy_eV_per_atom": 3.58, "band_gap_eV": 3.93, "gap_is_direct": true, "least_direct_gap_eV": 3.93, "density_g_per_cm3": 4.18, "volume_Å3_per_atom": 46.84, "magnetic_order": "none", "formation_energy_with_spin_orbit_eV_per_atom": -1.925, "band_gap_with_spin_orbit_eV": 3.69, "least_direct_gap_with_spin_orbit_eV": 3.69, "dimensions_of_bonding": 2, "is_polar": false, "nearest_neighbours_Å": {"Sr–I": 3.28, "Ba–I": 3.42}, "neighbours": {"Ba": "6 I at 3.42 Å [BaI₆ octahedron, angles 85 to 95°]", "Sr": "6 I (4 at 3.28 and 2 at 3.32 Å) [SrI₆ octahedron, angles 85 to 95°]", "I1": "3 Sr at 3.32 Å", "I2": "2 Sr at 3.28 Å and 1 Ba at 3.42 Å"}, "lowest_mixture_of_other_formulas": [{"formula": "SrI2", "space_group": "Pnma", "share_of_atoms": 0.625, "formation_energy_eV_per_atom": -1.944, "structure_is_from": "the Materials Project"}, {"formula": "Ba2SrI6", "space_group": "P-62m", "share_of_atoms": 0.375, "formation_energy_eV_per_atom": -2.047, "structure_is_from": "the Materials Project"}], "energy_above_that_mixture_meV_per_atom": 40}, "notes_on_the_results": {"notes": ["DFT reaches this structure both by itself and after a learned potential has taken the relaxation's first steps. No distortion of lower symmetry was looked for, except any that an order of spins or orbitals brings, so the crystal may be unstable against one.", "The crystal's relaxation began in space group C2/m with 12 atoms in the primitive cell, and ended within 0.03 Å of the higher symmetry of space group R-3m.", "Through its 6 I, Ba shares edges with 6 Sr. Through its 6 I, Sr shares edges with 2 Ba and 4 Sr.", "The strongest bonds, judged by their lengths, form layers, and the shortest contact between those is I–I at 4.25 Å.", "Another structure of this formula, one from the Materials Project in space group I4/mmm, lies 13 meV per atom above the crystal.", "No moments survive from a start with parallel spins.", "The band gap is direct, at Γ."]}, "run_times": {"relaxation_and_ground_state": ["The learned potential PET-MAD, first guess at the structure, which DFT may not use (12 atoms): 18 s on 4 vCPUs (AMD EPYC).", "Our DFT code, r²SCAN+rVV10 single point (12 atoms, 24 k-points, spin-polarised): 10 s on 16 vCPUs (Intel Xeon).", "Our DFT code, r²SCAN+rVV10 single point, 2 runs (12 atoms): 19 s (12 k-points) and 50 s (16 k-points, spin-polarised) on 4 vCPUs (Intel Xeon).", "Our DFT code, r²SCAN+rVV10 relaxation, 4 runs (12 atoms): from 8 s (12 k-points, 2 steps) to 22 s (24 k-points, 6 steps) on 16 vCPUs (Intel Xeon), summing to 56 s.", "Our DFT code, r²SCAN+rVV10 single point with band energies (12 atoms, 24 k-points, bands at 68 k-points): 20 s on 16 vCPUs (Intel Xeon).", "Our DFT code, r²SCAN+rVV10 single point with band energies (12 atoms, 24 k-points, bands at 5 k-points): 28 s on 4 vCPUs (Intel Xeon).", "Our DFT code, r²SCAN+rVV10+SOC single point with band energies, 2 runs (12 atoms, 12 k-points): 17 s (with a search for the band edges over many further k-points) and 27 s (bands at 12 k-points) on 16 vCPUs (Intel Xeon).", "Together these used 42 vCPU-minutes."]}}